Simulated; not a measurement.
{"material": "amorphous Al₀.₈Ta₀.₂O₁.₇ on GaN", "family": "amorphous insulators on GaN and silicon carbide", "design": {"channel": "GaN", "host": "Al", "guest": "Ta", "share": 0.2, "nitrogen": 0}, "what": "one cell of amorphous Al₀.₈Ta₀.₂O₁.₇", "formula": "Al35Ta9O75", "method": "Quenched from the melt with the learned potential PET-MAD, which also gave the vibrations, and relaxed with its cell in r²SCAN (our DFT code). The gap with vibrations is from one snapshot, so its difference from the gap at rest is noisy. A gap is at Γ. It passes over one filled level for every 20 anions, and up to as many empty ones that are spread over fewer than ten atoms. The number of empty levels that are passed over is 0 in r²SCAN, 0 in HSE06, and in dielectric-dependent PBE0 0 at rest and 1 in the snapshot. So those four gaps may not all end on the same level. With no empty level passed over in each, and the same filled ones, the gaps would be 4.32, 5.46, 7.01 and 6.63 eV. Our DFT code is version 0.2.0, and VASP is version 6.6.1, in our patched build r10. PET-MAD gives forces in two ways, as the gradient of its energy and by a quicker direct prediction, which needn't agree with it. This cell was quenched with the gradient, and the glasses in the method's own check against measurements with the direct forces. The optical permittivity is from r²SCAN in VASP.", "check_against_measurements": {"summary": "Barriers for holes were compared with 18 photoemission values from three groups, mostly of simple oxides on GaN. A change of insulator within one group's values was 0.63 eV off, against 1.03 eV for predicting no change, but among the metal oxides alone it was hardly better than predicting no change. Barriers for electrons failed the same check (1.6 eV off, no better than no change), and oxynitrides, the interface's own dipole and the other properties are unchecked.", "properties": {"barrier for holes": {"bar": "missed, with an error in a change of 0.63 eV, where 0.5 was allowed and predicting no change gives 1.03", "least_change_taken_as_resolved": "0.65 eV"}}, "failed": {"barrier for electrons": "an error in a change of 1.63 eV, against a bar of 0.50 and 1.60 for predicting no change"}}, "known_limit": "Against 12 measured cases on GaN and SiC, ten of this method's conduction edges were within about 0.8 eV, as often high as low. MgO's was about 3 eV too low, and that of an oxide of Al and Ti 1.5 eV too high. So a change in the barrier for electrons between insulators was no better than predicting none.", "caveats": ["By our own rule, a cell is partly crystallised if its cations' strongest Bragg peak is over half a perfect crystal's. Glassy ones have 0.15 to 0.4 of it, and some lie between.", "The hybrid's gaps of these glasses can miss those of real films by about 2 eV either way. Silica's is 9.9 eV against a measured 8.9 (Afanas'ev and Stesmans, 2000), and MgO's barriers on GaN are 2.3 eV for holes and 0.1 for electrons, against a measured 1.2 and 2.8 (Supardan and colleagues, 2019)."], "quench_ps": 13.8, "partly_crystallised": false, "density_g_cm3": 4.267, "optical_permittivity_zz": 3.03, "gap_ev": {"r2scan": 4.317, "hse06": 5.457, "dielectric_dependent_pbe0": 7.013, "dielectric_dependent_pbe0_with_vibrations": 6.799}, "cations": {"Al": {"anions_around": 4.371, "median_bond_angstrom": 1.797}, "Ta": {"anions_around": 5.333, "median_bond_angstrom": 1.943}}, "largest_force_left_ev_angstrom": 0.036, "structure_from_learned_potential": {"lattice_angstrom": [[11.317, 0.0, 0.0], [0.0, 11.317, 0.0], [0.0, 0.0, 11.317]], "sites_fractional": [["O", 0.2712, 0.7421, 0.0148], ["O", 0.1347, 0.7429, 0.4078], ["O", 0.3385, 0.6442, 0.5146], ["O", 0.091, 0.572, 0.9465], ["Al", 0.8513, 0.3396, 0.417], ["O", 0.8431, 0.0351, 0.1385], ["Al", 0.0419, 0.9957, 0.3414], ["O", 0.5488, 0.057, 0.7083], ["Al", 0.7668, 0.3692, 0.8269], ["O", 0.3451, 0.5821, 0.8447], ["O", 0.5173, 0.473, 0.255], ["O", 0.7778, 0.733, 0.8284], ["Al", 0.6121, 0.3485, 0.2688], ["O", 0.6472, 0.2601, 0.8363], ["Al", 0.638, 0.7747, 0.1605], ["O", 0.976, 0.2372, 0.0811], ["Al", 0.2795, 0.3523, 0.0606], ["Al", 0.8855, 0.2115, 0.6445], ["Al", 0.9699, 0.9953, 0.7954], ["Al", 0.4108, 0.8379, 0.2138], ["Ta", 0.5874, 0.2414, 0.0044], ["O", 0.5033, 0.2463, 0.3509], ["Ta", 0.6655, 0.5419, 0.586], ["Al", 0.0999, 0.3424, 0.4827], ["O", 0.8832, 0.6282, 0.3226], ["Al", 0.616, 0.199, 0.6996], ["Ta", 0.8839, 0.8821, 0.0979], ["O", 0.4635, 0.9913, 0.1928], ["Al", 0.5938, 0.8923, 0.4253], ["O", 0.9819, 0.8716, 0.2559], ["O", 0.2608, 0.06, 0.0353], ["Al", 0.8738, 0.6295, 0.8992], ["O", 0.9302, 0.4876, 0.1167], ["O", 0.7079, 0.8474, 0.0313], ["O", 0.127, 0.0339, 0.4645], ["O", 0.1143, 0.6561, 0.1579], ["Al", 0.0356, 0.9603, 0.5796], ["Al", 0.9379, 0.571, 0.4623], ["O", 0.5636, 0.4056, 0.0006], ["O", 0.7322, 0.6852, 0.6147], ["O", 0.3669, 0.4151, 0.6571], ["O", 0.2497, 0.8753, 0.2184], ["Al", 0.0831, 0.5142, 0.0967], ["Al", 0.8752, 0.1352, 0.0225], ["O", 0.0855, 0.0807, 0.2184], ["O", 0.9288, 0.7124, 0.5269], ["O", 0.8837, 0.2882, 0.777], ["O", 0.3478, 0.6859, 0.2748], ["O", 0.1494, 0.3781, 0.1474], ["O", 0.5518, 0.8157, 0.298], ["O", 0.8911, 0.0162, 0.9242], ["Al", 0.2296, 0.8683, 0.7677], ["Ta", 0.2448, 0.1246, 0.8822], ["O", 0.691, 0.4386, 0.707], ["O", 0.1294, 0.7751, 0.8487], ["O", 0.5305, 0.0927, 0.9529], ["O", 0.1792, 0.6107, 0.6648], ["O", 0.7825, 0.4988, 0.925], ["O", 0.9385, 0.9444, 0.4532], ["O", 0.8079, 0.4827, 0.488], ["Ta", 0.4361, 0.1485, 0.2271], ["Al", 0.1711, 0.9803, 0.1297], ["O", 0.6992, 0.6279, 0.1261], ["O", 0.9715, 0.0841, 0.6641], ["Ta", 0.8752, 0.8011, 0.3818], ["O", 0.7073, 0.295, 0.3884], ["Al", 0.1019, 0.6294, 0.7986], ["O", 0.2109, 0.2688, 0.5637], ["O", 0.1249, 0.0228, 0.818], ["O", 0.9235, 0.3119, 0.2804], ["O", 0.5178, 0.2509, 0.5902], ["O", 0.3389, 0.969, 0.829], ["O", 0.058, 0.4857, 0.4628], ["O", 0.3023, 0.4415, 0.3755], ["O", 0.3474, 0.1039, 0.5492], ["O", 0.7384, 0.4202, 0.1951], ["Al", 0.6101, 0.2048, 0.4679], ["Al", 0.6522, 0.7738, 0.9047], ["Al", 0.0652, 0.2498, 0.2204], ["Al", 0.1053, 0.7401, 0.0087], ["O", 0.3999, 0.2539, 0.0957], ["O", 0.9387, 0.8755, 0.6995], ["Al", 0.2014, 0.727, 0.546], ["Al", 0.8172, 0.5586, 0.1999], ["O", 0.1589, 0.8634, 0.6217], ["Al", 0.3557, 0.2553, 0.6304], ["O", 0.7339, 0.1879, 0.5981], ["Al", 0.4902, 0.9967, 0.8395], ["O", 0.2137, 0.2765, 0.9412], ["O", 0.5675, 0.6398, 0.9344], ["O", 0.5538, 0.853, 0.8148], ["Al", 0.8656, 0.7377, 0.6852], ["Ta", 0.3554, 0.5728, 0.6758], ["O", 0.1316, 0.2523, 0.3614], ["Al", 0.8629, 0.3397, 0.1338], ["O", 0.5791, 0.0482, 0.45], ["O", 0.9509, 0.6208, 0.7611], ["Ta", 0.4125, 0.5477, 0.3627], ["O", 0.0628, 0.8924, 0.0553], ["O", 0.3427, 0.7705, 0.7101], ["O", 0.3048, 0.1212, 0.313], ["O", 0.5033, 0.8715, 0.5553], ["Al", 0.1954, 0.7311, 0.2685], ["O", 0.4864, 0.7588, 0.0974], ["O", 0.6094, 0.2163, 0.1688], ["O", 0.544, 0.5193, 0.4769], ["Al", 0.2286, 0.1513, 0.4485], ["O", 0.7843, 0.8105, 0.2262], ["Al", 0.6511, 0.5308, 0.0105], ["Al", 0.4764, 0.0288, 0.5711], ["O", 0.9291, 0.7267, 0.0107], ["O", 0.522, 0.6301, 0.6758], ["O", 0.3535, 0.1928, 0.7754], ["Ta", 0.3911, 0.6369, 0.9965], ["O", 0.7687, 0.255, 0.0177], ["O", 0.9503, 0.283, 0.5222], ["O", 0.3352, 0.4999, 0.0652], ["O", 0.7342, 0.8411, 0.4469], ["Al", 0.4933, 0.7842, 0.6845]]}, "structure_after_r2scan": {"lattice_angstrom": [[11.366, -0.002, -0.016], [-0.002, 11.111, -0.265], [-0.016, -0.265, 11.631]], "sites_fractional": [["O", 0.2722, 0.7431, 0.0139], ["O", 0.1315, 0.7387, 0.4036], ["O", 0.3344, 0.6408, 0.5166], ["O", 0.0861, 0.5714, 0.9424], ["Al", 0.8506, 0.3353, 0.4159], ["O", 0.8518, 0.0218, 0.1137], ["Al", 0.0483, 0.9891, 0.343], ["O", 0.5517, 0.0599, 0.7126], ["Al", 0.7731, 0.3814, 0.8044], ["O", 0.3443, 0.5791, 0.8417], ["O", 0.5181, 0.4718, 0.26], ["O", 0.7793, 0.7447, 0.8276], ["Al", 0.6114, 0.3448, 0.2755], ["O", 0.6693, 0.2624, 0.8341], ["Al", 0.633, 0.7689, 0.1635], ["O", 0.9838, 0.2316, 0.0932], ["Al", 0.268, 0.3565, 0.0729], ["Al", 0.8941, 0.2178, 0.6356], ["Al", 0.9717, 0.0112, 0.7804], ["Al", 0.4068, 0.8368, 0.2145], ["Ta", 0.6129, 0.2437, 0.0015], ["O", 0.5064, 0.2458, 0.3556], ["Ta", 0.664, 0.5449, 0.5824], ["Al", 0.1023, 0.3441, 0.4837], ["O", 0.8815, 0.6224, 0.3253], ["Al", 0.6261, 0.1998, 0.6989], ["Ta", 0.8841, 0.8617, 0.1108], ["O", 0.4578, 0.9877, 0.1829], ["Al", 0.589, 0.8867, 0.4302], ["O", 0.9783, 0.8641, 0.2601], ["O", 0.248, 0.0548, 0.0297], ["Al", 0.8707, 0.6354, 0.889], ["O", 0.9196, 0.4856, 0.1148], ["O", 0.7059, 0.8365, 0.0404], ["O", 0.1334, 0.0266, 0.4638], ["O", 0.1112, 0.6595, 0.1508], ["Al", 0.0426, 0.9586, 0.5751], ["Al", 0.9375, 0.569, 0.4607], ["O", 0.5673, 0.4042, 0.0004], ["O", 0.7333, 0.6895, 0.6179], ["O", 0.3728, 0.4155, 0.654], ["O", 0.2451, 0.8738, 0.2175], ["Al", 0.0698, 0.5164, 0.0903], ["Al", 0.8899, 0.1326, 0.0182], ["O", 0.0864, 0.076, 0.2257], ["O", 0.9273, 0.7143, 0.5261], ["O", 0.8981, 0.3162, 0.755], ["O", 0.3435, 0.6868, 0.2778], ["O", 0.1393, 0.3903, 0.1529], ["O", 0.5476, 0.8154, 0.2989], ["O", 0.8853, 0.0604, 0.8883], ["Al", 0.2278, 0.8682, 0.7662], ["Ta", 0.2428, 0.1256, 0.8839], ["O", 0.6826, 0.4361, 0.6949], ["O", 0.1324, 0.7737, 0.8493], ["O", 0.5292, 0.1069, 0.9496], ["O", 0.179, 0.6081, 0.6656], ["O", 0.7798, 0.5052, 0.9115], ["O", 0.9412, 0.9452, 0.4526], ["O", 0.8087, 0.4814, 0.4881], ["Ta", 0.4297, 0.1475, 0.2334], ["Al", 0.1694, 0.9784, 0.1294], ["O", 0.6929, 0.6172, 0.1265], ["O", 0.9848, 0.0923, 0.6531], ["Ta", 0.8716, 0.7994, 0.3867], ["O", 0.7098, 0.283, 0.3888], ["Al", 0.1008, 0.6254, 0.7963], ["O", 0.2111, 0.2722, 0.565], ["O", 0.1263, 0.021, 0.812], ["O", 0.9315, 0.3137, 0.2869], ["O", 0.5204, 0.2413, 0.5947], ["O", 0.3404, 0.9728, 0.8298], ["O", 0.0632, 0.492, 0.4725], ["O", 0.3026, 0.4414, 0.3676], ["O", 0.3449, 0.1013, 0.5592], ["O", 0.7428, 0.4109, 0.2143], ["Al", 0.6092, 0.203, 0.4691], ["Al", 0.6522, 0.7792, 0.905], ["Al", 0.0714, 0.25, 0.2284], ["Al", 0.1103, 0.7385, 0.0045], ["O", 0.3583, 0.2526, 0.1348], ["O", 0.9396, 0.8825, 0.6924], ["Al", 0.1918, 0.7139, 0.5397], ["Al", 0.8084, 0.5537, 0.2044], ["O", 0.1593, 0.8555, 0.6206], ["Al", 0.3527, 0.2539, 0.6375], ["O", 0.7411, 0.1877, 0.5985], ["Al", 0.4903, 0.0047, 0.8383], ["O", 0.209, 0.2783, 0.9498], ["O", 0.5675, 0.6428, 0.9284], ["O", 0.5561, 0.8587, 0.818], ["Al", 0.8667, 0.7436, 0.6843], ["Ta", 0.3553, 0.5762, 0.676], ["O", 0.1413, 0.2517, 0.3639], ["Al", 0.8689, 0.3349, 0.1467], ["O", 0.5765, 0.0448, 0.4544], ["O", 0.9499, 0.6249, 0.7571], ["Ta", 0.4105, 0.5505, 0.3614], ["O", 0.0581, 0.8872, 0.0593], ["O", 0.3471, 0.7711, 0.7171], ["O", 0.315, 0.1046, 0.3307], ["O", 0.504, 0.8713, 0.5603], ["Al", 0.1915, 0.7297, 0.2666], ["O", 0.4835, 0.7487, 0.1031], ["O", 0.5924, 0.224, 0.1617], ["O", 0.5481, 0.5274, 0.4709], ["Al", 0.2328, 0.148, 0.4543], ["O", 0.7795, 0.8031, 0.234], ["Al", 0.6509, 0.5349, 0.9982], ["Al", 0.4791, 0.0348, 0.5765], ["O", 0.9239, 0.7211, 0.0092], ["O", 0.5226, 0.632, 0.6728], ["O", 0.3456, 0.1997, 0.7793], ["Ta", 0.3902, 0.6347, 0.9924], ["O", 0.7796, 0.2497, 0.033], ["O", 0.9536, 0.2817, 0.5132], ["O", 0.3354, 0.5, 0.0609], ["O", 0.7306, 0.8382, 0.45], ["Al", 0.4952, 0.789, 0.6868]]}, "run_times": ["r²SCAN and HSE06 on the channel's crystal in our DFT code (4 atoms): 11 s on 16 vCPUs (Intel Xeon).", "melt and quench of the insulator on the channel with PET-MAD, 10 runs (301 atoms): 743 to 2,340 s each on 16 vCPUs (AMD EPYC, Intel Xeon).", "r²SCAN relaxation of the stack in our DFT code, 10 runs (391 atoms): 323 to 954 s each on 16 vCPUs (AMD EPYC, Intel Xeon).", "melt, quench and vibrations of the glass with PET-MAD, on its energy's gradient, 6 runs (119 atoms): 4,141 to 4,448 s each on 4 vCPUs (AMD EPYC).", "r²SCAN relaxation of the glass in our DFT code, 6 runs (119 atoms): 109 to 292 s each on 16 vCPUs (AMD EPYC).", "levels of the glass in our DFT code, once with HSE06 and twice with dielectric-dependent PBE0, 6 runs (119 atoms): 168 to 453 s each on 16 vCPUs (AMD EPYC, Intel Xeon)."]}